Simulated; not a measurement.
{"formula": "KLiSnBr6", "space_group": "P-31c", "property": "orbital make-up of the electronic states", "method": {"name": "r²SCAN+rVV10, with Löwdin's projections of the states", "program": "our DFT code", "known_error": "In our tests on 61 crystals, our DFT code and VASP agreed within 0.05 eV on a centre and 1 point on a share nine times in ten, but another choice of orbitals often changes a share by 10 to 60% of itself, and typically moves a centre by 0.1 eV, or by 0.3 for an early metal's d and 0.7 for a metal's p."}, "notes": ["Our DFT code projects the states on free atoms' orbitals, made orthogonal by Löwdin's method, and our own script averages over energy, so counts and shares are approximate.", "A shell's centre is the mean energy of the middle 80% of its filled states, over all its element's atoms, and its marks are the means around their 10% and 90% points. Its count includes its share of the bonds, so a formally empty shell has one too.", "Energies are from the valence-band top, and states are counted down to −17 eV. A shell may have gaps between its marks, so its centre is a mean and needn't be a level. Weight in a distant band can pull a mark far out, and the centre too.", "The shares of the highest filled and the lowest empty state are means over any states that are degenerate with them. Those within 0.3 eV can differ, since a flatter band nearby can outweigh that state.", "The rest of the states lies in shells that aren't named, such as most elements' outer s, or in no orbital, as between the atoms. Most metals' empty p shells aren't projected on, so their neighbours' counts and shares take in part of that weight.", "These states are calculated without spin–orbit coupling, which would split Br 4p and Sn 5p.", "The remaining notes are on the crystal's structure and ground state.", "The gap of a halide in r²SCAN+rVV10 is typically 25 to 35% too narrow, by our tests."], "structure": {"cell": {"a": 6.904, "c": 13.929}, "sites": [["K", "2b", 0, 0, 0], ["Li", "2c", "1/3", "2/3", 0.25], ["Sn", "2d", "2/3", "1/3", 0.25], ["Br", "12i", 0.0093, 0.3732, 0.6408]], "relaxed_in": "r²SCAN+rVV10", "starting_structure": "a calculated one from the Alexandria database"}, "values": {"filled_shells": {"K 3p": {"electrons_per_atom": 6.0, "centre_eV": -11.73, "lower_mark_eV": -11.8, "upper_mark_eV": -11.7}, "Sn 5s": {"electrons_per_atom": 1.2, "centre_eV": -7.12, "lower_mark_eV": -14.2, "upper_mark_eV": -6.2}, "Sn 5p": {"electrons_per_atom": 1.9, "centre_eV": null, "lower_mark_eV": null, "upper_mark_eV": -2.8}, "Br 4p": {"electrons_per_atom": 5.4, "centre_eV": -1.12, "lower_mark_eV": -3.0, "upper_mark_eV": -0.1}}, "shares_within_0.3_eV_of_the_valence_band_top_percent": {"Br 4p": 99, "the rest": 1}, "shares_within_0.3_eV_of_the_conduction_band_bottom_percent": {"Br 4p": 56, "Sn 5s": 38, "the rest": 6}, "shares_of_the_highest_filled_state_percent": {"Br 4p": 100}, "shares_of_the_lowest_empty_state_percent": {"Br 4p": 49, "Sn 5s": 35, "the rest": 16}}, "ground_state": {"method": "r²SCAN+rVV10", "program": "our DFT code", "energy_above_hull_meV_per_atom": 43, "magnetic_order": "none"}, "notes_on_the_results": {"notes": ["Part of Sn 5p lies far down, among the s bands, which pull its lower mark down to −13.6 eV, and can pull its centre too, which comes out at −5.58 eV, so neither is given as a value.", "The highest energy at which K 3p holds most of the states is −11.66 eV, and the next band begins 5.25 eV above that."]}, "run_times": {"this_property": ["Our DFT code, r²SCAN+rVV10 single point with density of states (18 atoms, 75 k-points, 400-point k-mesh for the density of states): 42 s on 16 vCPUs (Intel Xeon)."]}}